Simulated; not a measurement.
{"film": "amorphous In–Ga–Zn oxide (In:Ga:Zn = 10:1:1)", "defect": "an oxygen vacancy", "series": "Oxygen vacancies in amorphous In–Ga–Zn oxide (In:Ga:Zn = 10:1:1), from site to site", "method": "Plane-wave PAW DFT in our DFT code, at the one k-point (¼, ¼, ¼) and at the film's own fixed lattice. r²SCAN found the structures, with the middle of a smooth cutoff at 330 eV in the searches and then at 540 eV. HSE06, DD-PBE0 and HISS are single points at those structures, at 510 eV. DD-PBE0 has 1/ε∞ = 0.25 of exact exchange, by the film's calculated ε∞, and HISS is a double range-separated hybrid. An even number of electrons was relaxed without spin, and then tested for a lower magnetic state in r²SCAN, but in the hybrids only at saddles with a narrow gap. \"HSE06, relaxed\" is no single point, but has each structure converged again in HSE06. At each charge DFT relaxed starting structures about the site, and for a full shell that stayed there a learned potential proposed more. The lowest form at the site was taken, which needn't be the lowest in the cell. Where hops were searched, it then settled, step by step, into any lower minimum that it reaches with its electrons kept, either over less than 0.2 eV or, if that minimum is no hop away, by a way no higher than its lowest hop. Values are for the settled form unless they say otherwise. A vacancy lies at that O site of the perfect film which is left over when all O are matched to those by the least movement, so it can move while trapped electrons stay on some of the same metals. An ionised one often settles at another site, and its main level then includes that move. Annealing, which wasn't done, would let an ionised one find lower sites and the glass close up further about it, and so raise its levels. A formation energy has the Fermi level at the conduction edge, counts O from ½O₂ and H from ½H₂ at rest, and has Kumagai and Oba's correction for a charge's images. A level (q/q′) is the Fermi level at which those charges tie. Levels are counted from the same method's conduction edge in the perfect cell, with its atoms at rest, so a negative one is in the gap and a positive one in the band. That edge is at Γ, from a 2×2×2 mesh. Electrons that spread over more than a quarter of the atoms are the band's, and give no value. Atoms' shares and charges, lengths and harmonic wavenumbers are r²SCAN's. A free energy adds the ideal gas and three modes for each atom that comes or goes, and no other change in the film's vibrations or edges. To see whether the glass itself had relaxed, each full shell's form was undone, with any missing O put back in the best of up to 25 holes. A form one hop away wasn't, and may include such a gain. It's the end of one of the lowest few hops, and others may end lower. In, Ga and Zn count as bonded to O within 2.65, 2.35 and 2.5 Å, and to H within 2.45, 2.2 and 2.25. A bond to O is broken or made if it passes that by 0.15 Å on both sides. Coordinates are in Å from the O, the vacant site, the H or the middle of two H.", "film's_making": "The film is modelled by 7 cubic, periodic and stoichiometric cells of 177 atoms, with no surface and no hydrogen of their own. A learned potential cooled each from a melt, at 30 K/ps from 1,900 to 700 K, at no pressure. Most compositions were cooled more slowly, but those like this one then tend to crystallise. 1 more of this film's cells was dropped for beginning to crystallise. r²SCAN relaxed the cells to zero pressure, though a cube keeps a shear stress of about 1 GPa, and aged them: it put a vacancy (neutral, and +2) or a proton at each O, or a hydride beside each metal atom, relaxed, undid that and relaxed again, and kept any form that was over 0.04 eV lower with no O–O or metal–metal bond. A wider search can still find lower ones. A sputtered or ALD film isn't made so, and its structure may differ.", "known_errors": "At 34 sites r²SCAN's search was repeated with twice the effort and another seed. Of their 60 forms, 49 kept their energy within 0.05 eV. Seven came out lower, by up to 0.4 eV (about 30% of r²SCAN's gap), and four higher, by up to 0.75. Forms in five compositions were relaxed again in cells eight times as large, in r²SCAN at the lower cutoff and with no new search. Some bare vacancies then gave their electrons to the band, and fell by 0.4 to 1.5 eV (30% of r²SCAN's gap or more), so the small cell can hold forms that a film wouldn't. They were all three neutral ones whose filled level lay within 0.3 eV of the conduction edge, three of 13 from there to 0.7, and seven of nine at +1 within 0.6, but none of 13 deeper forms. With electrons kept at the defect, 39 levels moved by 0.05 eV (root mean square; 4% of that gap), and 81 formation energies by 0.06, but 20 others, in which more than five atoms move over 0.5 Å, by 0.18 (15%). At the same structures, 16 r²SCAN levels differed in VASP by 0.04 eV, and 40 formation energies by 0.07 (root mean squares; 3 and 5% of the gap). From each method's conduction edge, 29 levels lay on average 0.57 eV higher in r²SCAN than in the RPA with G₀W₀'s edge, and 0.40 higher in HSE06 (19 and 14% of G₀W₀'s gap). DD-PBE0's and HISS's differed from the RPA's by 2 and 5% of it (root mean squares), though their gaps are 17% wider. Where the ionised vacancy barely stays at its site, how far it settles depends on the search. ", "lab_check": "We found no measured thermodynamic level or formation energy of this defect in an amorphous film, so those and their trends with composition are unchecked. In crystalline ZnO, each method makes the vacancy deep, with no stable +1 charge, as is observed. Its filled level's depth there was 32% (1.0 eV) less than its absorption peak's energy in HSE06, which misses our bar of 0.8 eV, and 9 to 11% less in DD-PBE0 and HISS. With no bar set, 53 neutral vacancies' filled levels in amorphous InGaZnO₄ were compared with the mean optical depths of states in two sorts of transistor, which were put down to vacancies only by comparison with DFT. On average HSE06's were 17 and 31% too shallow, DD-PBE0's 36 and 13% too deep, and HISS's within 15%. HSE06's gap of amorphous InGaZnO₄ is 21% under measured ones, and DD-PBE0's and HISS's are 8 to 9% over.", "cell": {"atoms": "In60 Ga6 Zn6 O105", "side_Å": 13.36, "film's_density_g/cm³": 6.57}, "site": "cell 4, site 170 (In3), an O that was chosen at random, apart from its cell's others, but its defect then led to a lower form of the cell, in which it needn't be a typical one", "that_O_in_the_perfect_film": {"its_metals_(and_how_many_O_each_has)": "In at 2.04 Å (6 O), In at 2.09 Å (5 O), In at 2.10 Å (6 O)", "Bader_charge_e": -1.28, "electron's_potential_energy_over_the_mean_at_O_eV": 0.66, "atoms_within_3.5_Å_xyz": "O 0.00 0.00 0.00; In 0.56 -1.94 0.28; In 0.07 0.30 -2.07; In -1.82 0.99 0.32; O -0.86 2.10 -1.32; O 1.13 -1.69 -2.00; O -1.23 1.35 2.46; O 2.53 -1.52 0.94; O -2.79 -0.73 1.15; O -0.54 -2.12 2.23; O -0.90 -3.00 -0.80"}, "cell's_gap_eV": {"r²SCAN": 1.14, "HSE06": 2.09, "DD-PBE0": 2.78, "HISS": 3.0, "HSE06, relaxed": 2.16}, "calculated_static_permittivity_in_the_correction": 14.6, "charges": [{"charge": "+2", "starting_structures": "28, of which 1 went to another place or bonding", "film's_change": {"furthest_move": "O by 1.87 Å", "move_over_0.5_Å": "7 O", "bonds_broken": "4 In–O", "bonds_made": "4 In–O"}, "atoms_within_3.5_Å_xyz": "O -0.26 1.60 -0.73; In 0.74 -1.76 0.17; In -1.90 1.08 0.39; O 0.71 -0.75 1.99; In -0.04 0.53 -2.51; O 1.07 -1.37 -1.95; O -2.20 -0.81 1.15; O -0.81 -2.77 -0.81; O -1.36 1.51 2.48; O 2.87 -1.49 0.65; O -1.53 -0.71 -3.03", "formation_energy_eV": {"r²SCAN": 1.28, "HSE06": 1.36, "DD-PBE0": 1.98, "HISS": 2.38}, "of_which_the_images'_correction_in_r²SCAN_eV": 0.28, "a_lower_form_one_hop_away": {"hop": "the vacancy moves", "barrier_in_r²SCAN_eV": 0.44, "formation_energy_eV": {"r²SCAN": 1.18, "HSE06": 1.36, "DD-PBE0": 1.97, "HISS": 2.49, "HSE06, relaxed": 1.45}}}, {"charge": "+1", "starting_structures": "3, of which 2 gave electrons to the conduction band", "trapped_electrons": {"of_the_highest_filled_level": "In with 5 O has 20% (and gains 0.33 e), In with 4 O has 13% (and gains 0.31 e)", "closest_of_those_metals": "In–In at 3.13 Å, against 3.23 in the perfect film"}, "film's_change": {"furthest_move": "O by 2.40 Å", "move_over_0.5_Å": "6 O, 2 In and 1 Ga", "bonds_broken": "6 In–O and 1 Ga–O", "bonds_made": "5 In–O and 1 Zn–O"}, "trapped_electrons'_Kohn–Sham_level_eV": {"r²SCAN": -0.28, "HSE06": -0.7, "DD-PBE0": -1.34, "HISS": -1.18, "HSE06, relaxed": -0.65}, "formation_energy_eV": {"r²SCAN": 3.16, "HSE06": 3.12, "DD-PBE0": 3.44, "HISS": 3.84, "HSE06, relaxed": 3.17}, "of_which_the_images'_correction_in_r²SCAN_eV": 0.1}, {"charge": "0", "starting_structures": "14, of which 13 gave electrons to the conduction band", "trapped_electrons": {"of_the_highest_filled_level": "In with 4 O has 15% (and gains 0.57 e), In with 4 O has 11% (and gains 0.33 e)", "closest_of_those_metals": "In–In at 2.96 Å, against 3.76 in the perfect film"}, "film's_change": {"furthest_move": "O by 2.28 Å", "move_over_0.5_Å": "9 O, 5 In and 1 Ga", "bonds_broken": "9 In–O and 1 Ga–O", "bonds_made": "8 In–O and 1 Zn–O"}, "atoms_within_3.5_Å_xyz": "O -0.36 1.50 -0.79; O -1.29 -1.29 -0.49; In -1.93 0.82 0.42; In 0.59 -2.09 0.04; In -0.15 0.51 -2.70; O 2.45 -1.49 0.80; O -0.47 -2.30 1.97; O -1.22 1.45 2.43; O 1.22 -2.29 -1.93; O -2.92 -0.53 1.69", "trapped_electrons'_Kohn–Sham_level_eV": {"r²SCAN": -0.14, "HSE06": -0.55, "DD-PBE0": -1.17, "HISS": -0.94, "HSE06, relaxed": -0.71}, "formation_energy_eV": {"r²SCAN": 3.11, "HSE06": 2.92, "DD-PBE0": 2.95, "HISS": 3.44, "HSE06, relaxed": 2.93}}], "level_(+2/0)_from_the_conduction_edge_eV": {"r²SCAN": 0.92, "HSE06": 0.78, "DD-PBE0": 0.49, "HISS": 0.53}, "that_level_with_the_lower_forms_one_hop_away_eV": {"r²SCAN": 0.97, "HSE06": 0.78, "DD-PBE0": 0.49, "HISS": 0.47, "HSE06, relaxed": 0.74}, "stable_charge_at_the_conduction_edge,_before_any_hop": {"r²SCAN": "+2", "HSE06": "+2", "DD-PBE0": "+2", "HISS": "+2"}, "those_methods_agree_on_it": true, "levels_with_every_charge_at_the_chosen_site_eV": {"(+2/+1)": {"r²SCAN": 1.89, "HSE06": 1.76, "DD-PBE0": 1.46, "HISS": 1.46}, "(+1/0)": {"r²SCAN": -0.05, "HSE06": -0.2, "DD-PBE0": -0.49, "HISS": -0.4, "HSE06, relaxed": -0.24}}, "correlation_energy_U_there,_the_second_electron's_level_less_the_first's_eV": {"r²SCAN": -1.94, "HSE06": -1.96, "DD-PBE0": -1.95, "HISS": -1.86}, "notes": ["Adding this defect and undoing it lowered the cell by 0.43 eV in r²SCAN, so the search began again from the lower cell, in which the chosen O may have moved, and all values are counted from that.", "At charge +2, relaxing in HSE06 led to another structure, with a move of 0.8 Å, so that has no value.", "At charge +2, the film doesn't go back once the defect is undone, but in r²SCAN stays 0.30 eV over where it began.", "At charge +1, in r²SCAN, the highest filled level lies over the conduction edge or within 0.6 eV of it, so in a larger cell the band may take its electrons.", "At charge 0, in r²SCAN, the highest filled level lies over the conduction edge or within 0.3 eV of it, so in a larger cell the band may take its electrons.", "At charge 0, the film doesn't go back once the defect is undone, but in r²SCAN stays 0.43 eV over where it began."], "note_on_the_runs": "A run of rough relaxations has up to four, with the time of all and the steps of the longest.", "run_times": ["rough r²SCAN relaxations of a search, in our DFT code, 24 runs (176 to 177 atoms): 108 to 938 s each on 8 vCPUs (AMD EPYC).", "relaxations with a learned potential, and not DFT, 6 runs (176 atoms): 5 to 11 s each on one shared H100.", "rough r²SCAN relaxations of a search, in our DFT code, 91 runs (176 to 177 atoms): 61 to 1,940 s each on 4 vCPUs (AMD EPYC, AMD EPYC 9755, Intel Xeon).", "r²SCAN relaxation and single point, in our DFT code, 7 runs (176 to 177 atoms): 193 to 1,218 s each on 8 vCPUs (AMD EPYC, Intel Xeon).", "rough r²SCAN relaxations of a search, in our DFT code, 7 runs (177 atoms): 10 to 36 s each on one H100.", "single points in HSE06, DD-PBE0, HISS, with the search for lower states, in our DFT code, 4 runs (176 to 177 atoms): 46 to 176 s each on one H100.", "HSE06 relaxation and single point, in our DFT code, 4 runs (176 to 177 atoms): 24 to 74 s each on one H100.", "the molecule O₂ in each method, in our DFT code (2 atoms): 82 s on one H200.", "r²SCAN force constants by finite differences, in our DFT code (177 atoms): 253 s on 8 vCPUs (AMD EPYC).", "rough r²SCAN relaxations of a search, in our DFT code (177 atoms): 9 s on one H200.", "single points in r²SCAN, HSE06, DD-PBE0, HISS, with the search for lower states, in our DFT code (177 atoms): 146 s on one H100.", "single points in HSE06, with the search for lower states, in our DFT code (177 atoms): 47 s on one H100.", "r²SCAN relaxation and single point, in our DFT code (177 atoms): 12 s on one H200."]}